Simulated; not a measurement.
{"formula": "BaFeCoAs2", "space_group": "I-4m2", "property": "altermagnetism and spin splitting", "method": {"name": "r²SCAN", "program": "dft", "known_error": "Its classing of a given order agreed with a second analysis for all 137 antiferromagnets in our tests, so it is as sure as the calculated order and structure."}, "notes": ["The remaining notes are on the crystal's structure and ground state.", "r²SCAN puts the magnetic metals Cr, Fe and Co too low in energy beside many of their compounds, so one that has been made can seem unstable, most of all where that element is among its competing phases.", "r²SCAN can give a metal moments that are too large, or that the real one lacks, and can choose the wrong order."], "caution": "The crystal's structure or ground state is in some doubt; see the notes after the results.", "values": {"is_altermagnet": false, "largest_spin_moment_within_a_sphere_μB": 2.88}, "structure": {"cell": {"a": 3.998, "c": 12.99}, "sites": [["Ba", "2a", 0, 0, 0], ["Fe", "2c", 0, 0.5, 0.25], ["Co", "2d", 0, 0.5, 0.75], ["As", "4e", 0, 0, 0.3522]], "relaxed_in": "r²SCAN", "starting_structure": "a calculated one from the Alexandria database"}, "ground_state": {"method": "r²SCAN", "program": "dft", "energy_above_hull_meV_per_atom": 48, "magnetic_order": "antiferromagnetic"}, "notes_on_the_results": {"notes": ["In the calculated order, spins are opposed in half of the Co–Fe pairs at 2.83 Å and in all of the Co–Co pairs at 4.00 Å. The real crystal's pattern can be another.", "It isn't an altermagnet, since a translation takes one spin's atoms to the other's, which makes the two spins' bands the same at every k-point. None of the orders that were searched is one.", "The remaining notes are on the crystal's structure and ground state.", "In its magnetic order, a distortion strains the crystal by up to 1.2%, which is averaged out in the structure that is given."]}}